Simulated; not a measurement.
{"formula": "Li2PtP", "space_group": "R3m", "property": "optical response and colour of a metal", "method": {"name": "r²SCAN", "program": "dft", "known_error": "In our tests on 21 metals, its reflectance near 633 nm missed the measured one by 4 percentage points in the median, but by 19 to 28 in copper, TiN and AuAl₂, and in an earlier test by 38 in VN."}, "notes": ["The spectrum is that of independent particles, without local fields or spin–orbit coupling. The free electrons' damping isn't calculated, but taken as 0.1 eV. The transitions between bands are smeared by 0.1 eV, and their lifetimes, which would smooth peaks and dips, are left out.", "The lowest plasmon is taken as the first energy at which ε₁ rises through zero with an ε₂ under 2, or under 5 if that zero is sharp. The strongest peak of energy loss can lie far higher. Over 8 eV ε₁ often grazes zero, so the plasmon can be many eV wide, and another zero could have counted. Its energy hasn't been tested against measurement."], "structure": {"cell": {"a": 4.022, "c": 12.567}, "sites": [["Li", "3a", 0, 0, 0], ["Li", "3a", 0, 0, 0.223], ["Pt", "3a", 0, 0, 0.4423], ["P", "3a", 0, 0, 0.7824]], "relaxed_in": "r²SCAN", "starting_structure": "a calculated one from the Alexandria database"}, "values": {"unscreened_plasma_energy_of_free_electrons_eV": 5.9, "least_unscreened_plasma_energy_over_polarisations_eV": 1.37, "polarisation_of_plasmon_and_onset": "across c", "lowest_plasmon_eV": 17.89, "interband_onset_eV": 0.8, "reflectance_percent": {"450 nm": 36, "550 nm": 49, "633 nm": 56, "650 nm": 56}, "permittivity_at_633_nm": {"ε1": -4.7, "ε2": 6.0}, "interband_ε2": {"0.5 eV": 0.02, "0.75 eV": 0.49, "1 eV": 4.0, "1.25 eV": 17, "1.5 eV": 10, "2 eV": 5.4, "3 eV": 6.8, "5 eV": 6.1}, "plasmonic_quality_−ε1/ε2_at_633_nm": 0.79, "colour_CIELAB": {"L*": 75, "a*": 3, "b*": 13, "C*": 14}, "sunlight_absorbed_by_an_opaque_piece_percent": 47, "daylight_through_a_10_nm_film_percent": 49, "width_of_hyperbolic_range_eV": 0.81, "absorption_of_a_small_sphere_in_water_um2_per_um3": {"400 to 700 nm": 22, "700 to 1350 nm": 3.4}, "mean_interband_ε2_from_800_to_2500_nm": 6.9}, "ground_state": {"method": "r²SCAN", "program": "dft", "energy_above_hull_meV_per_atom": 0, "magnetic_order": "none"}, "notes_on_the_results": {"notes": ["A reflectance is a flat surface's at normal incidence, and the colour is that of its mirror reflection in daylight. They and ε are means over polarisations. The film is free-standing, and the sunlight is AM1.5G. The sphere is far smaller than the wavelength, and a value for a range is a mean over photon energy.", "The crystal is so anisotropic that the film is calculated from the whole tensor of ε, and not from its mean. The film's value is the daylight that passes through flat grains which are much wider than the wavelength, averaged over all their orientations, for unpolarised light that falls face on. A single crystal 10 nm thick would pass 37 to 60%, depending on its orientation. A film whose grains are far smaller than its thickness would pass 49%, by Bruggeman's effective medium. We haven't tested either model of the grains against a measured film, and grains of a size between them can give a value outside both.", "The free electrons' plasma energy is 5.90 eV (7.2 across c and 1.4 along c). The plasmon is given for light polarised across c, where the crystal conducts best. That polarisation's ε₁ first rises through zero at 4.14 eV, but with an ε₂ of 3.3 that is too damped to count as a plasmon. With such a loss a zero counts only if its width is under a fifth of its energy, and this one's width is 0.87 eV. The lowest zero that is sharp, or has little loss, is the plasmon at 17.89 eV. By axis, the lowest plasmons are: none under 8 eV (a zero at 4.14 eV is too damped) across c and 0.52 eV along c.", "Up to 8 eV, the mean ε₂ of the transitions between bands has local peaks of 18 at 1.3 eV, 6.9 at 3.0 eV and 8.1 at 5.8 eV. For light polarised across c, the ε₂ of the transitions between bands first reaches 1 at 0.80 eV. A clear window, in which it stays under 1 just above the plasmon, is looked for only where the plasmon lies under 5 eV.", "At 633 nm, by axis, ε is −11 + 8.5i across c and 7.6 + 1.2i along c. Depending on the polarisation, it reflects 72% across c and 22% along c, a contrast of 50 points.", "Between 0.5 and 5 eV, a small sphere of it in water absorbs with its most prominent peak at 3.96 eV, where its cross-section for each volume is 61 μm² per μm³ and ε is −1.4 + 3.8i for the polarisation that absorbs most. The sphere's plasmon needs ε₁ near −3.5 and a small ε₂.", "From 1.42 eV to 2.23 eV the crystal is hyperbolic: ε₁ is negative for one polarisation and positive for another, and in both larger in size than ε₂. The loss matters least at 1.88 eV, where ε is −12 + 9.5i across c and 7.5 + 1.0i along c. Its lower end is set by the negative ε₁, and just beyond it ε is −22 + 22i across c. Its upper end is set by the negative ε₁, and just beyond it ε is −6.2 + 6.2i across c. The next widest such range is from 0.57 to 1.07 eV."]}, "run_times": {"this_property": ["r²SCAN single point with independent-particle optics (4 atoms, 11×11×11 k-mesh, 39 bands, k·p interpolation between the k-points): 15 s on 4 vCPUs (AMD EPYC)."]}}